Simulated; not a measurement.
{"formula": "K2NaMnO4", "space_group": "Fddd", "property": "surface energy and band edges", "of": {"face": "(1 0 1)", "termination": "K, with Na at 0.20 Å beneath it as cut"}, "method": {"name": "r²SCAN+U (U = 1.7 eV on Mn) on a slab", "program": "dft", "known_error": "Magnets with a gap are untested, and on ten faces of other crystals ionisation energies were on average 0.8 eV too low in r²SCAN and 0.4 eV off in HSE06, and up to 1.7 and 1.1 too low. No slab in those tests had a U."}, "notes": ["The slab was started in the crystal's magnetic order, and no other was tried at the face.", "The band edges are the crystal's own, and leave out the face's states in the gap.", "The moments are sizes, for each element's outermost atoms, however deep those lie. Each is within a sphere whose radius is about 0.4 of its atom's shortest bond, so a change in that bond at the face changes the value by that alone.", "The cut breaks 17.8 K–O (2.62 to 3.08 Å) and 7.1 Na–O (2.33 to 2.66 Å) bonds per nm², for the two new faces together.", "In the slab's middle, the orbitals that have a U started from the crystal's own filling. Near its faces they went on from a thinner slab's, which had started from that too. The free atoms were slightly shaken. The outer ions' other fillings weren't searched, and one may lie lower.", "The slab is bare and stoichiometric. A learned potential (PET-OMat) chose its cut and starting positions, from which r²SCAN+U relaxed it, with its middle held. A reconstruction may have been missed.", "The remaining notes are on the crystal's structure and ground state.", "In our tests on oxides, the gap in r²SCAN with a U missed measured ones by 0.5 eV on average, and was about as often too wide as too narrow.", "r²SCAN+U can choose the wrong magnetic order, or give one to a crystal that really has none."], "caution": "The crystal's structure or ground state is in some doubt; see the notes after the results.", "values": {"surface_energy_J_per_m2": 0.46, "ionisation_energy_eV": 3.89, "electron_affinity_eV": 1.47, "gap_at_face_eV": 2.31, "filled_surface_states_above_valence_top_eV": 0.1, "tensile_surface_stress_averaged_over_directions_N_per_m": -0.1, "outer_atoms_move_out_from_slab_middle_A": {"K": -0.16}, "moment_within_spheres_of_topmost_atoms_μB": {"Mn": 1.53}, "their_moment_within_spheres_in_the_crystal_μB": {"Mn": 1.54}}, "structure": {"origin_choice": 2, "cell": {"a": 10.355, "b": 11.293, "c": 17.022}, "sites": [["K", "16e", 0.3052, 0.125, 0.125], ["K", "16g", 0.125, 0.125, 0.5148], ["Na", "16g", 0.125, 0.125, 0.283], ["Mn", "16f", 0.125, 0.3819, 0.125], ["O", "32h", 0.0066, 0.03, 0.3811], ["O", "32h", 0.1157, 0.2947, 0.2058]], "relaxed_in": "r²SCAN+U (U = 1.7 eV on Mn)", "starting_structure": "a calculated one from the Materials Project", "slab": {"atoms": 160, "thickness_A": 22.1, "surface_cell": {"a": 9.96, "b": 11.29, "gamma": 90.0}}}, "ground_state": {"method": "r²SCAN+U", "program": "dft", "energy_above_hull_meV_per_atom": 0, "magnetic_order": "antiferromagnetic", "kind_of_order_is_decided_in_this_method": false}, "notes_on_the_results": {"notes": ["A calculation of the band edges in HSE06 failed.", "Another cut of this face gives 0.41 J/m².", "The remaining notes are on the crystal's structure and ground state.", "The magnetic order is undecided, since the lowest states are too close to rank with confidence.", "The gap depends on the order: in r²SCAN+U and on the same k-points, another state, with a net moment of 2.0 μB per formula unit, has a gap that is 0.32 eV narrower."]}, "run_times": {"this_property": ["The learned potential PET-OMat, first guess at the structure, which DFT may not use (32 atoms): 9 s on 4 vCPUs (AMD EPYC).", "The learned potential PET-OMat, screening and relaxations of candidate slabs, 5 runs: from 2.0 min (at most 96 atoms, 1 face) to 15 min (at most 200 atoms, 5 faces) on 16 vCPUs (AMD EPYC), summing to 38 min.", "r²SCAN+U relaxation in a fixed cell, 11 runs (spin-polarised): from 44 s (32 atoms, 3×3×3 k-mesh, 5 steps) to 6.6 min (160 atoms, 4 k-points, cell with vacuum, 6 steps) on 16 vCPUs, summing to 33 min.", "r²SCAN+U single point, 15 runs (spin-polarised): from 13 s (32 atoms, 3×3×3 k-mesh) to 4.4 min (160 atoms, 6 k-points, cell with vacuum) on 16 vCPUs (AMD EPYC), summing to 24 min.", "r²SCAN+U single point with band energies, 5 runs (spin-polarised): from 19 s (32 atoms, 16 k-points, bands at 1 k-point) to 15 min (160 atoms, 6 k-points, bands at 14 k-points, cell with vacuum) on 16 vCPUs, summing to 34 min.", "HSE06 single point (32 atoms, 16 k-points, spin-polarised): 94 s on 16 vCPUs (Intel Xeon).", "HSE06 single point, out of memory, 2 runs (96 atoms, 4 k-points, spin-polarised, cell with vacuum): 14 to 15 s each on 16 vCPUs (AMD EPYC).", "HSE06 single point, unfinished (64 atoms, 4 k-points, spin-polarised, cell with vacuum): 10 h on 16 vCPUs (AMD EPYC).", "HSE06 single point (64 atoms, 4 k-points, spin-polarised, cell with vacuum): 96 min on 32 vCPUs (Intel Xeon).", "Together these used 246 vCPU-hours.", "These runs were for 4 cuts of its faces together."]}}